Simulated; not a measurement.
{"series": "Interstitial Be at the dislocations of BAs", "what_changes": "the dislocation", "about": "These values are gathered from the members' own records, and the series may have further members that aren't given here. A pair of members is compared in the methods that have both. The methods disagree on it if two put it in opposite orders, each by more than any stated margin, and it's otherwise too close to tell if one is within that margin. Signs are counted likewise. A percentage is null where the mean size is within the margin. Agreement between methods doesn't show that they're right.", "quantities": [{"quantity": "the binding energy at the best place found, with the Fermi level at mid-gap unless a note says otherwise, in eV (positive for attraction)", "methods_and_checks": ["Plane-wave PAW DFT, on periodic arrays of dislocations 1 to 4 nm apart. r²SCAN relaxed the structures, and the other methods are single points. This kind of calculation missed its small check against measurements. In Si, r²SCAN binds neutral O 44% and neutral B 90% more strongly than measured, and neutral Au 53% more weakly, though measurements average over sites. A weaker check of sites, mostly against images of nitride alloys, passed with 9 of 10: in eight cases in GaN, AlN and diamond (four from one experiment) r²SCAN puts the solute on the observed side of the core, as its size alone would, and in GaN it picks the dislocation that gathers more Al, but not the one that gathers more Mg. Binding energies in other hosts, and the charge levels, are unchecked."], "members": [{"member": "90° Shockley partial (As core; double period)", "note": "Its charge is −2 at the core and +2 in the perfect crystal. Its Fermi level is 15% of the way up the gap. Its record lists doubts."}, {"member": "90° Shockley partial (B core; double period)", "note": "Its charge is 0 at the core and +2 in the perfect crystal. In r²SCAN the clean cell would itself take up charge at that Fermi level, so the neutral line isn't the true reference there.", "r²SCAN": 3.57, "HSE06": 3.36, "dielectric-dependent r²SCAN hybrid": 3.64}, {"member": "30° Shockley partial (As core)", "note": "Its charge is −2 at the core and +2 in the perfect crystal. In r²SCAN the clean cell would itself take up charge at that Fermi level, so the neutral line isn't the true reference there. Its record lists other doubts.", "r²SCAN": 2.81, "HSE06": 2.46, "dielectric-dependent r²SCAN hybrid": 2.81}, {"member": "30° Shockley partial (B core)", "note": "Its charge is 0 at the core and +2 in the perfect crystal. In r²SCAN the clean cell would itself take up charge at that Fermi level, so the neutral line isn't the true reference there. Its record lists other doubts.", "r²SCAN": 2.84, "HSE06": 2.64, "dielectric-dependent r²SCAN hybrid": 2.89}]}]}